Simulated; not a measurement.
{"formula": "InGa", "space_group": "Pmmn", "property": "electric field gradients and quadrupole couplings", "method": {"name": "r²SCAN", "program": "dft", "known_error": "In our tests on 74 crystals, 83 quadrupole couplings of various elements lay typically 10% from the measured ones, and within 25% four times in five, though small ones can be far off."}, "notes": ["The gradients are for atoms at rest. Vzz is the tensor's principal value of largest size. A coupling is the size of eQVzz/h, for the isotope's tabulated quadrupole moment Q (Stone, IAEA, INDC(NDS)-0833, 2021).", "Spin–orbit coupling is left out, which can move the gradients at and beside In. In our tests it moved some heavy elements' by next to nothing, and Bi's in Bi₂Se₃ by over half."], "caution": "Some of these results are doubtful; see the notes after them.", "structure": {"origin_choice": 2, "cell": {"a": 3.148, "b": 3.952, "c": 7.173}, "sites": [["In", "2a", 0.25, 0.25, 0.1536], ["Ga", "2a", 0.25, 0.25, 0.5898]], "relaxed_in": "r²SCAN", "starting_structure": "a calculated one from the Alexandria database"}, "values": {"sites": {"In": {"Vzz_1e21_V_per_m2": -3.58, "asymmetry": 0.39, "isotope": "115In", "quadrupole_coupling_size_MHz": 66.9, "highest_NQR_line_MHz": 11.0}, "Ga": {"Vzz_1e21_V_per_m2": -2.11, "asymmetry": 0.1, "Vzz_axis": "along b", "isotope": "69Ga", "quadrupole_coupling_size_MHz": 8.73, "highest_NQR_line_MHz": 4.37}}}, "ground_state": {"method": "r²SCAN", "program": "dft", "energy_above_hull_meV_per_atom": 94, "magnetic_order": "none"}, "notes_on_the_results": {"notes": ["At Ga, a coarser mesh of k-points changes the gradient by 8%.", "By Löwdin's projections, Ga's p orbital along the axis of Vzz holds 0.63 electrons, and the two across it 0.60 each on average. These counts move charge from anions to cations, so they compare only between sites with like neighbours, and to about 0.03 electron. In our tests an imbalance of under 0.2 electron followed the gradient poorly.", "At In, a coarser mesh of k-points may change the gradient by up to a quarter, or by 0.04 × 10²¹ V/m² where it is small.", "The remaining notes are on the crystal's structure and ground state.", "Started from a learned potential's guess instead, DFT relaxes the crystal into another form, with space group P4/nmm and 22.16 Å³ per atom, which is 4 meV per atom lower.", "Another structure of this formula, one from Alexandria in space group P2_1/m, lies 33 meV per atom below the crystal."]}, "run_times": {"this_property": ["r²SCAN single point with electric field gradients, 2 runs (4 atoms): 7 s (4,320 k-points) and 39 s (11,000 k-points) on 16 vCPUs.", "r²SCAN single point (4 atoms, 2,352 k-points): 20 s on 4 vCPUs (AMD EPYC).", "Together these used 14 vCPU-minutes."]}}